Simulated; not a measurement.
{"formula": "Ca3PbTe4", "space_group": "Pmmm", "property": "refractive index and optical absorption", "method": {"name": "r²SCAN+rVV10 by independent particles, moved to HSE06's gap, without excitons, local fields, phonons or spin–orbit coupling", "program": "dft", "known_error": "In our tests on 54 crystals with direct gaps over 1.2 eV, it missed the refractive index measured below the gap by 3% on average, while Abbe numbers were about a quarter too high, and absorption near the edge was often only half the measured."}, "notes": ["If p, d or f levels of Pb and Te form a band edge, spin–orbit coupling mixes them, which can shrink the spread between polarisations.", "The onsets share the error of HSE06's gap. In our tests on 56 compounds of Tl, Pb or Bi, HSE06 without spin–orbit coupling missed the measured gap by 0.5 eV on average, and was usually too wide.", "Coordinates of k are in the reciprocal axes of the conventional cell.", "The remaining notes are on the crystal's structure and ground state.", "Without spin–orbit coupling, the gap in r²SCAN+rVV10 of a compound of Pb, Bi or Po can be far wider than the real one, as it is in PbTe and Bi₂Te₃.", "With spin–orbit coupling a gap in r²SCAN+rVV10 is usually too narrow, so it needn't be nearer the real one than the gap without."], "caution": "Some of these results are doubtful; see the notes after them.", "structure": {"cell": {"a": 4.517, "b": 6.392, "c": 9.057}, "sites": [["Ca", "1a", 0, 0, 0], ["Ca", "2t", 0.5, 0.5, 0.2489], ["Pb", "1c", 0, 0, 0.5], ["Te", "1e", 0, 0.5, 0], ["Te", "1g", 0, 0.5, 0.5], ["Te", "2s", 0.5, 0, 0.2445]], "relaxed_in": "r²SCAN+rVV10", "starting_structure": "a calculated one, made by putting other elements into a structure from the Materials Project or the Crystallography Open Database and relaxing it with the learned potential PET-OMat"}, "values": {"refractive_index_at_long_wavelengths": 2.86, "electronic_permittivity": 8.2, "refractive_index_at_589_nm": 3.6, "refractive_index_at_589_nm_by_polarisation": {"along a": 3.11, "along b": 4.42, "along c": 3.09}, "birefringence_at_long_wavelengths": 0.262, "birefringence_at_589_nm": 1.325, "abbe_number": null, "onset_of_direct_absorption_at_1_per_μm_eV": 2.14, "onset_above_band_gap_eV": 0.0, "onset_of_direct_absorption_at_10_per_μm_eV": 2.26, "direct_absorption_at_589_nm_per_μm": 0, "efficiency_of_an_ideal_solar_cell_0.5_μm_thick_by_direct_absorption_percent": 19.7}, "ground_state": {"method": "r²SCAN+rVV10", "program": "dft", "energy_above_hull_meV_per_atom": 12, "magnetic_order": "none"}, "notes_on_the_results": {"notes": ["Every transition is moved up by 0.20 eV, which makes the least direct gap 2.14 eV, as in HSE06. That is also its band gap.", "The transition across r²SCAN+rVV10's least direct gap, at the zone-boundary point k = (0.5, 0.5, 0), is allowed: its Kane energy 2|p|²/m is 9.54 eV, as a mean over polarisations (0.00 along a, 29 along b and 0.00 along c).", "Some polarisation reaches 1 per μm at 2.14 eV, and at 2.92 eV all of them do, a spread of 0.78 eV. By axis, it is first reached at 2.92 eV along a, 2.14 eV along b and 2.76 eV along c.", "Up to 9 eV, the mean ε₂, smoothed by 0.1 eV, has peaks of 7.0 at 2.5 eV and 17 at 4.2 eV.", "The mean index doesn't rise from 656 nm to 486, where it is 3.29 and 3.10, so it has no Abbe number.", "Sunlight (AM1.5G) offers 11.7 mA/cm² above the band gap of 2.14 eV, of which a film 500 nm thick on a mirror, with no reflection at its front, absorbs 11.6. With only the radiative loss of a perfect absorber with that gap, a film's efficiency would be 19.7%.", "Spin–orbit coupling, which is left out, narrows the least direct gap by 0.42 eV, and may move the onsets by as much. The absorption at 589 nm could then be much stronger. A solar cell's efficiency could be far from this one."]}, "run_times": {"this_property": ["HSE06 single point with band energies (8 atoms, 32 k-points, bands at 2 k-points): 14 s on 16 vCPUs (Intel Xeon 6975P-C).", "r²SCAN+rVV10 single point with independent-particle optics (8 atoms, 72 k-points, 36-point k-mesh for the optics, 115 bands, k·p interpolation between the k-points): 2.4 min on 4 vCPUs (Intel Xeon).", "r²SCAN+rVV10 single point with independent-particle optics (8 atoms, 72 k-points, 1 k-point for the optics, 32 empty bands): 42 s on 4 vCPUs (Intel Xeon).", "Together these used 16 vCPU-minutes."]}}